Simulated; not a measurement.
{"formula": "HfTiSi", "space_group": "P4/nmm", "property": "magnetic moments under pressure", "method": {"name": "r²SCAN, from cells of slightly less and more volume with the shape and atoms relaxed, at 0 K", "program": "dft", "known_error": "In our tests of r²SCAN on three strongly magnetic metals, the net moment's fall with pressure was within 12% of the measured one in two of them, but three times too small in YFe₂, and in 29 crystals whose d ln m/d ln V was 1 or more, another meta-GGA found no magnetic order in half, and typically differed by a factor of two in the rest."}, "notes": ["The values leave out spin–orbit coupling.", "The remaining notes are on the crystal's structure and ground state.", "r²SCAN can give a metal moments that are too large, or that the real one lacks, and can choose the wrong order."], "caution": "The crystal's structure or ground state is in some doubt; see the notes after the results.", "values": {"log_moment_slope_with_log_volume": 1.38, "hydrostatic_bulk_modulus_GPa": 143}, "structure": {"origin_choice": 2, "cell": {"a": 3.764, "c": 7.283}, "sites": [["Hf", "2c", 0.25, 0.25, 0.3599], ["Ti", "2a", 0.75, 0.25, 0], ["Si", "2c", 0.25, 0.25, 0.7397]], "relaxed_in": "r²SCAN", "starting_structure": "a calculated one from the Open Quantum Materials Database"}, "ground_state": {"method": "r²SCAN", "program": "dft", "energy_above_hull_meV_per_atom": 15, "magnetic_order": "antiferromagnetic"}, "notes_on_the_results": {"notes": ["With 2% less and more volume (steps of 0.02 in ln V), and the shape and atoms relaxed, in the same magnetic order, the pressure changes by +2.96 and −2.74 GPa, which is a bulk modulus of 143 GPa. Each 1% of volume changes a by 0.37% and c by 0.26%.", "The integral of the spin density's size, which is 0.30 μB per atom, changes by −2.75% when squeezed and by +2.77% when stretched, so d ln m/d ln V is 1.38.", "The remaining notes are on the crystal's structure and ground state.", "The crystal lies 15 meV per atom above another structure of this formula, one from OQMD in space group P-62m.", "In its magnetic order, a distortion strains the crystal by up to 0.4% and shifts atoms by up to 0.01 Å, which is averaged out in the structure that is given."]}, "run_times": {"this_property": ["r²SCAN relaxation in a fixed cell, 6 runs (24 atoms, 210 k-points, spin-polarised): from 2.4 min to 7.0 min (both of those: 4 steps) on 16 vCPUs, summing to 24 min."]}}